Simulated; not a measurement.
{"material": "amorphous Mg₀.₈La₀.₂O₁.₁ on GaN", "family": "amorphous insulators on GaN and silicon carbide", "design": {"channel": "GaN", "host": "Mg", "guest": "La", "share": 0.2, "nitrogen": 0}, "what": "one periodic stack of amorphous Mg₀.₈La₀.₂O₁.₁ and GaN(0001), with two interfaces", "formula": "Ga120La12Mg48H18N120O75", "method": "Quenched from the melt with the learned potential PET-MAD, and partly relaxed in r²SCAN with the channel's inner planes held. The barriers use this stack's line-up, HSE06 edges for the channel, and dielectric-dependent PBE0 edges for the vibrating glass. The channel is two mirrored halves, whose backs are capped with hydrogen and face each other across a gap.", "check_against_measurements": {"summary": "Barriers for holes were compared with 18 photoemission values from three groups, mostly of simple oxides on GaN. A change of insulator within one group's values was 0.63 eV off, against 1.03 eV for predicting no change, but among the metal oxides alone it was hardly better than predicting no change. Barriers for electrons failed the same check (1.6 eV off, no better than no change), and oxynitrides, the interface's own dipole and the other properties are unchecked.", "properties": {"barrier for holes": {"bar": "missed, with an error in a change of 0.63 eV, where 0.5 was allowed and predicting no change gives 1.03", "least_change_taken_as_resolved": "0.65 eV"}}, "failed": {"barrier for electrons": "an error in a change of 1.63 eV, against a bar of 0.50 and 1.60 for predicting no change"}}, "known_limit": "Against 12 measured cases on GaN and SiC, ten of this method's conduction edges were within about 0.8 eV, as often high as low. MgO's was about 3 eV too low, and that of an oxide of Al and Ti 1.5 eV too high. So a change in the barrier for electrons between insulators was no better than predicting none.", "caveats": ["By our own rule, a cell is partly crystallised if its cations' strongest Bragg peak is over half a perfect crystal's. Glassy ones have 0.15 to 0.4 of it, and some lie between.", "The hybrid's gaps of these glasses can miss those of real films by about 2 eV either way. Silica's is 9.9 eV against a measured 8.9 (Afanas'ev and Stesmans, 2000), and MgO's barriers on GaN are 2.3 eV for holes and 0.1 for electrons, against a measured 1.2 and 2.8 (Supardan and colleagues, 2019)."], "why_null": "On GaN, this method put the conduction edge about 3 eV too low for MgO, and 1.5 eV too high for an oxide of Al and Ti, so it gives no barrier for electrons for insulators like those.", "against_photoemission": "This very pair wasn't compared. In the check's MgO on GaN, the insulator's conduction edge over the channel's valence edge is 2.91 eV below one group's measured value, and the barrier for holes is 1.12 eV above one group's measured value. This design may miss by another amount.", "quench_ps": 13.8, "partly_crystallised": false, "strongest_bragg_peak_of_the_cations": 0.258, "barriers_ev": {"electrons": null, "holes": 1.191}, "r2scan_gap_at_one_k_point_ev": 2.379, "largest_force_left_ev_angstrom": 0.087, "structure_from_learned_potential": {"lattice_angstrom": [[9.567, 5.524, 0.0], [-9.567, 5.524, 0.0], [0.0, 0.0, 46.903]], "sites_fractional": [["Ga", 0.9993, 0.5086, 0.5969], ["Ga", 0.1647, 0.8342, 0.5968], ["Ga", 0.9977, 1.0, 0.5992], ["Ga", 0.1674, 0.334, 0.5984], ["Ga", 0.3335, 0.6657, 0.5968], ["Ga", 0.3302, 0.1675, 0.5962], ["Ga", 0.4994, 0.5027, 0.5985], ["Ga", 0.6673, 0.8318, 0.5974], ["Ga", 0.4976, 0.9934, 0.5967], ["Ga", 0.6691, 0.3312, 0.5987], ["Ga", 0.8312, 0.6682, 0.5993], ["Ga", 0.8262, 0.159, 0.5978], ["N", 0.1682, 0.669, 0.5835], ["N", 0.3336, 0.0008, 0.584], ["N", 0.1628, 0.1665, 0.5841], ["N", 0.3317, 0.4982, 0.5839], ["N", 0.5004, 0.8303, 0.5834], ["N", 0.5022, 0.3346, 0.5855], ["N", 0.666, 0.6655, 0.5842], ["N", 0.8329, 0.9987, 0.5839], ["N", 0.6632, 0.1638, 0.5843], ["N", 0.8296, 0.5008, 0.5844], ["N", 0.9973, 0.8336, 0.5848], ["N", 0.9963, 0.3339, 0.5865], ["Ga", 0.1671, 0.6671, 0.5422], ["Ga", 0.3335, 1.0, 0.5424], ["Ga", 0.1655, 0.1663, 0.5426], ["Ga", 0.3334, 0.4996, 0.5426], ["Ga", 0.5004, 0.8329, 0.5422], ["Ga", 0.5009, 0.3341, 0.5432], ["Ga", 0.6668, 0.6664, 0.5428], ["Ga", 0.8336, 0.9997, 0.5426], ["Ga", 0.6663, 0.1666, 0.5426], ["Ga", 0.8325, 0.5004, 0.5428], ["Ga", 0.9991, 0.8334, 0.543], ["Ga", 0.9997, 0.3333, 0.5435], ["N", 0.0, 0.5, 0.5292], ["N", 0.1667, 0.8333, 0.5292], ["N", 0.0, 0.0, 0.5292], ["N", 0.1667, 0.3333, 0.5292], ["N", 0.3333, 0.6667, 0.5292], ["N", 0.3333, 0.1667, 0.5292], ["N", 0.5, 0.5, 0.5292], ["N", 0.6667, 0.8333, 0.5292], ["N", 0.5, 0.0, 0.5292], ["N", 0.6667, 0.3333, 0.5292], ["N", 0.8333, 0.6667, 0.5292], ["N", 0.8333, 0.1667, 0.5292], ["Ga", 0.0, 0.5, 0.4875], ["Ga", 0.1667, 0.8333, 0.4875], ["Ga", 0.0, 0.0, 0.4875], ["Ga", 0.1667, 0.3333, 0.4875], ["Ga", 0.3333, 0.6667, 0.4875], ["Ga", 0.3333, 0.1667, 0.4875], ["Ga", 0.5, 0.5, 0.4875], ["Ga", 0.6667, 0.8333, 0.4875], ["Ga", 0.5, 0.0, 0.4875], ["Ga", 0.6667, 0.3333, 0.4875], ["Ga", 0.8333, 0.6667, 0.4875], ["Ga", 0.8333, 0.1667, 0.4875], ["N", 0.1667, 0.6667, 0.4738], ["N", 0.3333, 1.0, 0.4738], ["N", 0.1667, 0.1667, 0.4738], ["N", 0.3333, 0.5, 0.4738], ["N", 0.5, 0.8333, 0.4738], ["N", 0.5, 0.3333, 0.4738], ["N", 0.6667, 0.6667, 0.4738], ["N", 0.8333, 1.0, 0.4738], ["N", 0.6667, 0.1667, 0.4738], ["N", 0.8333, 0.5, 0.4738], ["N", 0.0, 0.8333, 0.4738], ["N", 1.0, 0.3333, 0.4738], ["Ga", 0.1667, 0.6667, 0.4321], ["Ga", 0.3333, 1.0, 0.4321], ["Ga", 0.1667, 0.1667, 0.4321], ["Ga", 0.3333, 0.5, 0.4321], ["Ga", 0.5, 0.8333, 0.4321], ["Ga", 0.5, 0.3333, 0.4321], ["Ga", 0.6667, 0.6667, 0.4321], ["Ga", 0.8333, 1.0, 0.4321], ["Ga", 0.6667, 0.1667, 0.4321], ["Ga", 0.8333, 0.5, 0.4321], ["Ga", 0.0, 0.8333, 0.4321], ["Ga", 1.0, 0.3333, 0.4321], ["N", 0.0, 0.5, 0.4184], ["N", 0.1667, 0.8333, 0.4184], ["N", 0.0, 0.0, 0.4184], ["N", 0.1667, 0.3333, 0.4184], ["N", 0.3333, 0.6667, 0.4184], ["N", 0.3333, 0.1667, 0.4184], ["N", 0.5, 0.5, 0.4184], ["N", 0.6667, 0.8333, 0.4184], ["N", 0.5, 0.0, 0.4184], ["N", 0.6667, 0.3333, 0.4184], ["N", 0.8333, 0.6667, 0.4184], ["N", 0.8333, 0.1667, 0.4184], ["Ga", 0.0, 0.5, 0.3767], ["Ga", 0.1667, 0.8333, 0.3767], ["Ga", 0.0, 0.0, 0.3767], ["Ga", 0.1667, 0.3333, 0.3767], ["Ga", 0.3333, 0.6667, 0.3767], ["Ga", 0.3333, 0.1667, 0.3767], ["Ga", 0.5, 0.5, 0.3767], ["Ga", 0.6667, 0.8333, 0.3767], ["Ga", 0.5, 0.0, 0.3767], ["Ga", 0.6667, 0.3333, 0.3767], ["Ga", 0.8333, 0.6667, 0.3767], ["Ga", 0.8333, 0.1667, 0.3767], ["N", 0.1667, 0.6667, 0.3631], ["N", 0.3333, 1.0, 0.3631], ["N", 0.1667, 0.1667, 0.3631], ["N", 0.3333, 0.5, 0.3631], ["N", 0.5, 0.8333, 0.3631], ["N", 0.5, 0.3333, 0.3631], ["N", 0.6667, 0.6667, 0.3631], ["N", 0.8333, 1.0, 0.3631], ["N", 0.6667, 0.1667, 0.3631], ["N", 0.8333, 0.5, 0.3631], ["N", 0.0, 0.8333, 0.3631], ["N", 1.0, 0.3333, 0.3631], ["H", 0.3333, 1.0, 0.3413], ["H", 0.1667, 0.1667, 0.3413], ["H", 0.3333, 0.5, 0.3413], ["H", 0.5, 0.8333, 0.3413], ["H", 0.6667, 0.6667, 0.3413], ["H", 0.6667, 0.1667, 0.3413], ["H", 0.8333, 0.5, 0.3413], ["H", 0.0, 0.8333, 0.3413], ["H", 1.0, 0.3333, 0.3413], ["Ga", 0.0072, 0.5061, 0.9962], ["Ga", 0.1745, 0.8343, 0.9968], ["Ga", 0.0023, 0.9964, 0.998], ["Ga", 0.1672, 0.331, 0.0003], ["Ga", 0.3321, 0.6606, 0.0001], ["Ga", 0.3427, 0.171, 0.0008], ["Ga", 0.5056, 0.4989, 0.0033], ["Ga", 0.6725, 0.8435, 0.0008], ["Ga", 0.5027, 0.0021, 0.01], ["Ga", 0.6749, 0.3386, 0.0], ["Ga", 0.846, 0.6691, 0.9998], ["Ga", 0.8382, 0.1678, 0.0006], ["N", 0.17, 0.668, 0.0129], ["N", 0.3345, 1.0, 0.0145], ["N", 0.1694, 0.1645, 0.0128], ["N", 0.3355, 0.4974, 0.0145], ["N", 0.4994, 0.8315, 0.0143], ["N", 0.5087, 0.3344, 0.0155], ["N", 0.6752, 0.6734, 0.0128], ["N", 0.8414, 0.0041, 0.0143], ["N", 0.6714, 0.1688, 0.0143], ["N", 0.8418, 0.5018, 0.0136], ["N", 0.0101, 0.8364, 0.0132], ["N", 0.0033, 0.3379, 0.013], ["Ga", 0.1659, 0.6666, 0.0545], ["Ga", 0.33, 0.9992, 0.0564], ["Ga", 0.1661, 0.166, 0.0548], ["Ga", 0.3329, 0.4992, 0.0557], ["Ga", 0.4996, 0.8302, 0.0566], ["Ga", 0.5012, 0.333, 0.0562], ["Ga", 0.6689, 0.6679, 0.0551], ["Ga", 0.8354, 0.0009, 0.0555], ["Ga", 0.6699, 0.1699, 0.0566], ["Ga", 0.8355, 0.5009, 0.055], ["Ga", 0.0016, 0.8342, 0.0547], ["Ga", 0.0011, 0.3355, 0.0547], ["N", 0.0, 0.5, 0.069], ["N", 0.1667, 0.8333, 0.069], ["N", 0.0, 0.0, 0.069], ["N", 0.1667, 0.3333, 0.069], ["N", 0.3333, 0.6667, 0.069], ["N", 0.3333, 0.1667, 0.069], ["N", 0.5, 0.5, 0.069], ["N", 0.6667, 0.8333, 0.069], ["N", 0.5, 0.0, 0.069], ["N", 0.6667, 0.3333, 0.069], ["N", 0.8333, 0.6667, 0.069], ["N", 0.8333, 0.1667, 0.069], ["Ga", 0.0, 0.5, 0.1107], ["Ga", 0.1667, 0.8333, 0.1107], ["Ga", 0.0, 0.0, 0.1107], ["Ga", 0.1667, 0.3333, 0.1107], ["Ga", 0.3333, 0.6667, 0.1107], ["Ga", 0.3333, 0.1667, 0.1107], ["Ga", 0.5, 0.5, 0.1107], ["Ga", 0.6667, 0.8333, 0.1107], ["Ga", 0.5, 0.0, 0.1107], ["Ga", 0.6667, 0.3333, 0.1107], ["Ga", 0.8333, 0.6667, 0.1107], ["Ga", 0.8333, 0.1667, 0.1107], ["N", 0.1667, 0.6667, 0.1244], ["N", 0.3333, 1.0, 0.1244], ["N", 0.1667, 0.1667, 0.1244], ["N", 0.3333, 0.5, 0.1244], ["N", 0.5, 0.8333, 0.1244], ["N", 0.5, 0.3333, 0.1244], ["N", 0.6667, 0.6667, 0.1244], ["N", 0.8333, 1.0, 0.1244], ["N", 0.6667, 0.1667, 0.1244], ["N", 0.8333, 0.5, 0.1244], ["N", 0.0, 0.8333, 0.1244], ["N", 1.0, 0.3333, 0.1244], ["Ga", 0.1667, 0.6667, 0.1661], ["Ga", 0.3333, 1.0, 0.1661], ["Ga", 0.1667, 0.1667, 0.1661], ["Ga", 0.3333, 0.5, 0.1661], ["Ga", 0.5, 0.8333, 0.1661], ["Ga", 0.5, 0.3333, 0.1661], ["Ga", 0.6667, 0.6667, 0.1661], ["Ga", 0.8333, 1.0, 0.1661], ["Ga", 0.6667, 0.1667, 0.1661], ["Ga", 0.8333, 0.5, 0.1661], ["Ga", 0.0, 0.8333, 0.1661], ["Ga", 1.0, 0.3333, 0.1661], ["N", 0.0, 0.5, 0.1798], ["N", 0.1667, 0.8333, 0.1798], ["N", 0.0, 0.0, 0.1798], ["N", 0.1667, 0.3333, 0.1798], ["N", 0.3333, 0.6667, 0.1798], ["N", 0.3333, 0.1667, 0.1798], ["N", 0.5, 0.5, 0.1798], ["N", 0.6667, 0.8333, 0.1798], ["N", 0.5, 0.0, 0.1798], ["N", 0.6667, 0.3333, 0.1798], ["N", 0.8333, 0.6667, 0.1798], ["N", 0.8333, 0.1667, 0.1798], ["Ga", 0.0, 0.5, 0.2215], ["Ga", 0.1667, 0.8333, 0.2215], ["Ga", 0.0, 0.0, 0.2215], ["Ga", 0.1667, 0.3333, 0.2215], ["Ga", 0.3333, 0.6667, 0.2215], ["Ga", 0.3333, 0.1667, 0.2215], ["Ga", 0.5, 0.5, 0.2215], ["Ga", 0.6667, 0.8333, 0.2215], ["Ga", 0.5, 0.0, 0.2215], ["Ga", 0.6667, 0.3333, 0.2215], ["Ga", 0.8333, 0.6667, 0.2215], ["Ga", 0.8333, 0.1667, 0.2215], ["N", 0.1667, 0.6667, 0.2351], ["N", 0.3333, 1.0, 0.2351], ["N", 0.1667, 0.1667, 0.2351], ["N", 0.3333, 0.5, 0.2351], ["N", 0.5, 0.8333, 0.2351], ["N", 0.5, 0.3333, 0.2351], ["N", 0.6667, 0.6667, 0.2351], ["N", 0.8333, 1.0, 0.2351], ["N", 0.6667, 0.1667, 0.2351], ["N", 0.8333, 0.5, 0.2351], ["N", 0.0, 0.8333, 0.2351], ["N", 1.0, 0.3333, 0.2351], ["H", 0.3333, 1.0, 0.2569], ["H", 0.1667, 0.1667, 0.2569], ["H", 0.3333, 0.5, 0.2569], ["H", 0.5, 0.8333, 0.2569], ["H", 0.6667, 0.6667, 0.2569], ["H", 0.6667, 0.1667, 0.2569], ["H", 0.8333, 0.5, 0.2569], ["H", 0.0, 0.8333, 0.2569], ["H", 1.0, 0.3333, 0.2569], ["O", 0.015, 0.5077, 0.9563], ["Mg", 0.6986, 0.2003, 0.9372], ["Mg", 0.1613, 0.1666, 0.6558], ["O", 0.9872, 0.9777, 0.9583], ["O", 0.4693, 0.1214, 0.6802], ["O", 0.201, 0.845, 0.9581], ["O", 0.5369, 0.2201, 0.9106], ["O", 0.5108, 0.7161, 0.9152], ["Mg", 0.3886, 0.5006, 0.8207], ["O", 0.0214, 0.0314, 0.844], ["O", 0.8658, 0.6689, 0.9607], ["Mg", 0.5046, 0.8121, 0.6546], ["Mg", 0.4791, 0.5204, 0.712], ["O", 0.8234, 0.6676, 0.6388], ["Mg", 0.282, 0.1744, 0.7192], ["O", 0.3679, 0.3817, 0.914], ["O", 0.1176, 0.4802, 0.888], ["Mg", 0.1234, 0.9123, 0.7509], ["O", 0.9915, 0.1514, 0.9097], ["Mg", 0.9682, 0.2872, 0.8879], ["Mg", 0.1572, 0.3559, 0.7093], ["O", 0.3168, 0.1594, 0.6356], ["O", 0.288, 0.7699, 0.8987], ["Mg", 0.3333, 0.7327, 0.7716], ["O", 0.1647, 0.7481, 0.767], ["Mg", 0.8257, 0.6736, 0.8866], ["O", 0.3386, 0.6489, 0.9612], ["Mg", 0.4167, 0.8279, 0.8406], ["Mg", 0.8396, 0.4988, 0.9341], ["Mg", 0.1142, 0.6153, 0.9169], ["O", 0.5016, 0.6779, 0.6848], ["Mg", 0.8383, 0.0215, 0.939], ["Mg", 0.6639, 0.676, 0.6606], ["O", 0.8042, 0.2366, 0.754], ["O", 0.0294, 0.1969, 0.7938], ["La", 0.6364, 0.012, 0.7784], ["Mg", 0.9284, 0.996, 0.7745], ["Mg", 0.9941, 0.3286, 0.9442], ["O", 0.9463, 0.4732, 0.7936], ["O", 0.8009, 0.6925, 0.8451], ["Mg", 0.7741, 0.6242, 0.7238], ["Mg", 0.6523, 0.8666, 0.8913], ["O", 0.0004, 0.5412, 0.636], ["O", 0.8225, 0.8622, 0.689], ["O", 0.993, 0.0091, 0.6386], ["Mg", 0.9699, 0.0238, 0.7139], ["O", 0.8956, 0.4572, 0.691], ["O", 0.9774, 0.1948, 0.6965], ["La", 0.05, 0.5314, 0.8407], ["O", 0.6751, 0.5326, 0.6873], ["Mg", 0.9884, 0.0001, 0.8852], ["O", 0.3169, 0.3282, 0.8017], ["La", 0.2014, 0.1543, 0.9322], ["O", 0.1738, 0.3365, 0.6382], ["O", 0.3283, 0.0464, 0.7413], ["Mg", 0.9877, 0.334, 0.7741], ["Mg", 0.982, 0.8407, 0.8295], ["O", 0.4127, 0.8705, 0.801], ["O", 0.5771, 0.5994, 0.8047], ["Mg", 0.8184, 0.507, 0.6582], ["O", 0.8055, 0.9848, 0.7417], ["O", 0.2846, 0.0694, 0.8053], ["O", 0.5742, 0.2034, 0.79], ["Mg", 0.8183, 0.9856, 0.6579], ["O", 0.152, 0.4225, 0.748], ["Mg", 0.9495, 0.6558, 0.7757], ["O", 0.2125, 0.7825, 0.6893], ["La", 0.3606, 0.5713, 0.8824], ["O", 0.1232, 0.7798, 0.8391], ["O", 0.688, 0.3232, 0.6391], ["O", 0.4096, 0.3456, 0.7464], ["O", 0.6687, 0.875, 0.9626], ["O", 0.1087, 0.0972, 0.7465], ["Mg", 0.8055, 0.1388, 0.7192], ["O", 0.3712, 0.1784, 0.9629], ["Mg", 0.5145, 0.3752, 0.8864], ["O", 0.3198, 0.352, 0.6919], ["O", 0.6557, 0.0141, 0.6907], ["Mg", 0.2327, 0.8753, 0.8035], ["Mg", 0.4026, 0.1897, 0.7723], ["Mg", 0.1743, 0.1534, 0.8168], ["La", 0.4307, 0.8593, 0.9372], ["Mg", 0.1824, 0.6776, 0.6534], ["O", 0.3334, 0.6653, 0.6362], ["O", 0.973, 0.6625, 0.9077], ["O", 0.5051, 0.4862, 0.9644], ["O", 0.8864, 0.249, 0.8503], ["O", 0.6893, 0.3437, 0.9611], ["O", 0.1444, 0.051, 0.6898], ["Mg", 0.7492, 0.3557, 0.7748], ["Mg", 0.6351, 0.1256, 0.6578], ["O", 0.4861, 0.9708, 0.6364], ["O", 0.8335, 0.1714, 0.9617], ["O", 0.8517, 0.3294, 0.9128], ["O", 0.7745, 0.952, 0.8057], ["O", 0.133, 0.9641, 0.9007], ["Mg", 0.3365, 0.0042, 0.6495], ["Mg", 0.2136, 0.2959, 0.7666], ["Mg", 0.5267, 0.3383, 0.9425], ["O", 0.7583, 0.524, 0.7612], ["O", 0.1723, 0.8393, 0.636], ["O", 0.1737, 0.5075, 0.6848], ["La", 0.0098, 0.8306, 0.6723], ["La", 0.6503, 0.1773, 0.8751], ["Mg", 0.3435, 0.4833, 0.9477], ["O", 0.4679, 0.4797, 0.8571], ["O", 0.4884, 0.8347, 0.7453], ["La", 0.5008, 0.3332, 0.6646], ["O", 0.5898, 0.3219, 0.8497], ["O", 0.8016, 0.1352, 0.6373], ["O", 0.8143, 0.8459, 0.9017], ["La", 0.0746, 0.5902, 0.7199], ["O", 0.9797, 0.7503, 0.7257], ["O", 0.5702, 0.81, 0.8546], ["La", 0.6782, 0.6868, 0.9418], ["Mg", 0.9111, 0.1154, 0.8279], ["Mg", 0.6807, 0.7735, 0.8267], ["O", 0.4229, 0.0028, 0.8551], ["Mg", 0.3321, 0.5125, 0.6596], ["La", 0.415, 0.943, 0.7124], ["Mg", 0.632, 0.5065, 0.8348], ["O", 0.6207, 0.6522, 0.7368], ["Mg", 0.2331, 0.8915, 0.8764], ["O", 0.4957, 0.5109, 0.6378], ["O", 0.6688, 0.8294, 0.6366], ["La", 0.9745, 0.3422, 0.6583], ["Mg", 0.0338, 0.82, 0.9367], ["Mg", 0.462, 0.1529, 0.8261], ["Mg", 0.6488, 0.823, 0.7175], ["O", 0.6791, 0.5161, 0.9099], ["Mg", 0.5767, 0.5232, 0.7677], ["O", 0.1627, 0.3308, 0.9606], ["O", 0.6566, 0.0226, 0.9134], ["O", 0.281, 0.5978, 0.8327], ["O", 0.9952, 0.8524, 0.7871]]}, "structure_after_r2scan": {"lattice_angstrom": [[9.567, 5.524, 0.0], [-9.567, 5.524, 0.0], [0.0, 0.0, 46.903]], "sites_fractional": [["Ga", 0.9971, 0.5076, 0.5971], ["Ga", 0.1619, 0.8334, 0.597], ["Ga", 0.9957, 0.0006, 0.5991], ["Ga", 0.1648, 0.3344, 0.5985], ["Ga", 0.3309, 0.6658, 0.5969], ["Ga", 0.3276, 0.1665, 0.5966], ["Ga", 0.497, 0.5028, 0.5985], ["Ga", 0.6646, 0.8317, 0.5973], ["Ga", 0.495, 0.9935, 0.597], ["Ga", 0.6668, 0.3312, 0.5988], ["Ga", 0.829, 0.6682, 0.5994], ["Ga", 0.8243, 0.1597, 0.5981], ["N", 0.1657, 0.6687, 0.5835], ["N", 0.331, 0.0002, 0.584], ["N", 0.1613, 0.1671, 0.5841], ["N", 0.3296, 0.4985, 0.584], ["N", 0.498, 0.8307, 0.5834], ["N", 0.4997, 0.3342, 0.5856], ["N", 0.6641, 0.6657, 0.5841], ["N", 0.8306, 0.9991, 0.584], ["N", 0.661, 0.1637, 0.5844], ["N", 0.8277, 0.5008, 0.5845], ["N", 0.9951, 0.8339, 0.5848], ["N", 0.994, 0.3336, 0.5863], ["Ga", 0.1669, 0.6671, 0.5424], ["Ga", 0.3332, 1.0, 0.5426], ["Ga", 0.1654, 0.1665, 0.5428], ["Ga", 0.333, 0.4996, 0.5428], ["Ga", 0.5001, 0.833, 0.5424], ["Ga", 0.5006, 0.334, 0.5434], ["Ga", 0.6667, 0.6665, 0.543], ["Ga", 0.8333, 0.9998, 0.5428], ["Ga", 0.666, 0.1665, 0.5429], ["Ga", 0.8322, 0.5005, 0.543], ["Ga", 0.9988, 0.8334, 0.5432], ["Ga", 0.9993, 0.3333, 0.5436], ["N", 0.0, 0.5, 0.5292], ["N", 0.1667, 0.8333, 0.5292], ["N", 0.0, 0.0, 0.5292], ["N", 0.1667, 0.3333, 0.5292], ["N", 0.3333, 0.6667, 0.5292], ["N", 0.3333, 0.1667, 0.5292], ["N", 0.5, 0.5, 0.5292], ["N", 0.6667, 0.8333, 0.5292], ["N", 0.5, 0.0, 0.5292], ["N", 0.6667, 0.3333, 0.5292], ["N", 0.8333, 0.6667, 0.5292], ["N", 0.8333, 0.1667, 0.5292], ["Ga", 0.0, 0.5, 0.4875], ["Ga", 0.1667, 0.8333, 0.4875], ["Ga", 0.0, 0.0, 0.4875], ["Ga", 0.1667, 0.3333, 0.4875], ["Ga", 0.3333, 0.6667, 0.4875], ["Ga", 0.3333, 0.1667, 0.4875], ["Ga", 0.5, 0.5, 0.4875], ["Ga", 0.6667, 0.8333, 0.4875], ["Ga", 0.5, 0.0, 0.4875], ["Ga", 0.6667, 0.3333, 0.4875], ["Ga", 0.8333, 0.6667, 0.4875], ["Ga", 0.8333, 0.1667, 0.4875], ["N", 0.1667, 0.6667, 0.4738], ["N", 0.3333, 1.0, 0.4738], ["N", 0.1667, 0.1667, 0.4738], ["N", 0.3333, 0.5, 0.4738], ["N", 0.5, 0.8333, 0.4738], ["N", 0.5, 0.3333, 0.4738], ["N", 0.6667, 0.6667, 0.4738], ["N", 0.8333, 1.0, 0.4738], ["N", 0.6667, 0.1667, 0.4738], ["N", 0.8333, 0.5, 0.4738], ["N", 0.0, 0.8333, 0.4738], ["N", 1.0, 0.3333, 0.4738], ["Ga", 0.1667, 0.6667, 0.4321], ["Ga", 0.3333, 1.0, 0.4321], ["Ga", 0.1667, 0.1667, 0.4321], ["Ga", 0.3333, 0.5, 0.4321], ["Ga", 0.5, 0.8333, 0.4321], ["Ga", 0.5, 0.3333, 0.4321], ["Ga", 0.6667, 0.6667, 0.4321], ["Ga", 0.8333, 1.0, 0.4321], ["Ga", 0.6667, 0.1667, 0.4321], ["Ga", 0.8333, 0.5, 0.4321], ["Ga", 0.0, 0.8333, 0.4321], ["Ga", 1.0, 0.3333, 0.4321], ["N", 0.0, 0.5, 0.4184], ["N", 0.1667, 0.8333, 0.4184], ["N", 0.0, 0.0, 0.4184], ["N", 0.1667, 0.3333, 0.4184], ["N", 0.3333, 0.6667, 0.4184], ["N", 0.3333, 0.1667, 0.4184], ["N", 0.5, 0.5, 0.4184], ["N", 0.6667, 0.8333, 0.4184], ["N", 0.5, 0.0, 0.4184], ["N", 0.6667, 0.3333, 0.4184], ["N", 0.8333, 0.6667, 0.4184], ["N", 0.8333, 0.1667, 0.4184], ["Ga", 0.0, 0.5, 0.3767], ["Ga", 0.1667, 0.8333, 0.3767], ["Ga", 0.0, 0.0, 0.3767], ["Ga", 0.1667, 0.3333, 0.3767], ["Ga", 0.3333, 0.6667, 0.3767], ["Ga", 0.3333, 0.1667, 0.3767], ["Ga", 0.5, 0.5, 0.3767], ["Ga", 0.6667, 0.8333, 0.3767], ["Ga", 0.5, 0.0, 0.3767], ["Ga", 0.6667, 0.3333, 0.3767], ["Ga", 0.8333, 0.6667, 0.3767], ["Ga", 0.8333, 0.1667, 0.3767], ["N", 0.1667, 0.6667, 0.3631], ["N", 0.3333, 1.0, 0.3631], ["N", 0.1667, 0.1667, 0.3631], ["N", 0.3333, 0.5, 0.3631], ["N", 0.5, 0.8333, 0.3631], ["N", 0.5, 0.3333, 0.3631], ["N", 0.6667, 0.6667, 0.3631], ["N", 0.8333, 1.0, 0.3631], ["N", 0.6667, 0.1667, 0.3631], ["N", 0.8333, 0.5, 0.3631], ["N", 0.0, 0.8333, 0.3631], ["N", 1.0, 0.3333, 0.3631], ["H", 0.3333, 1.0, 0.3413], ["H", 0.1667, 0.1667, 0.3413], ["H", 0.3333, 0.5, 0.3413], ["H", 0.5, 0.8333, 0.3413], ["H", 0.6667, 0.6667, 0.3413], ["H", 0.6667, 0.1667, 0.3413], ["H", 0.8333, 0.5, 0.3413], ["H", 0.0, 0.8333, 0.3413], ["H", 1.0, 0.3333, 0.3413], ["Ga", 0.0048, 0.5048, 0.9961], ["Ga", 0.1717, 0.8329, 0.9968], ["Ga", 0.0003, 0.9955, 0.9979], ["Ga", 0.165, 0.3299, 1.0], ["Ga", 0.3294, 0.6595, 0.0003], ["Ga", 0.3397, 0.1698, 0.0007], ["Ga", 0.5026, 0.4974, 0.0031], ["Ga", 0.6704, 0.8422, 0.0007], ["Ga", 0.5008, 0.001, 0.0096], ["Ga", 0.6723, 0.3375, 1.0], ["Ga", 0.8436, 0.668, 0.9995], ["Ga", 0.8363, 0.1668, 0.0006], ["N", 0.1673, 0.6668, 0.013], ["N", 0.3328, 0.9991, 0.0144], ["N", 0.1672, 0.1638, 0.0129], ["N", 0.3332, 0.4962, 0.0145], ["N", 0.4977, 0.8306, 0.0144], ["N", 0.5063, 0.3333, 0.0154], ["N", 0.6729, 0.6718, 0.0127], ["N", 0.8394, 0.003, 0.0143], ["N", 0.6696, 0.1681, 0.0143], ["N", 0.8396, 0.5009, 0.0135], ["N", 0.0075, 0.8351, 0.0131], ["N", 0.0015, 0.3371, 0.013], ["Ga", 0.1654, 0.6664, 0.0544], ["Ga", 0.3298, 0.9992, 0.0561], ["Ga", 0.1657, 0.166, 0.0546], ["Ga", 0.3325, 0.4989, 0.0556], ["Ga", 0.4994, 0.8303, 0.0564], ["Ga", 0.5009, 0.333, 0.056], ["Ga", 0.6687, 0.6677, 0.0548], ["Ga", 0.8354, 0.0008, 0.0553], ["Ga", 0.6696, 0.1697, 0.0564], ["Ga", 0.8354, 0.5008, 0.0548], ["Ga", 0.0013, 0.834, 0.0545], ["Ga", 0.001, 0.3355, 0.0546], ["N", 0.0, 0.5, 0.069], ["N", 0.1667, 0.8333, 0.069], ["N", 0.0, 0.0, 0.069], ["N", 0.1667, 0.3333, 0.069], ["N", 0.3333, 0.6667, 0.069], ["N", 0.3333, 0.1667, 0.069], ["N", 0.5, 0.5, 0.069], ["N", 0.6667, 0.8333, 0.069], ["N", 0.5, 0.0, 0.069], ["N", 0.6667, 0.3333, 0.069], ["N", 0.8333, 0.6667, 0.069], ["N", 0.8333, 0.1667, 0.069], ["Ga", 0.0, 0.5, 0.1107], ["Ga", 0.1667, 0.8333, 0.1107], ["Ga", 0.0, 0.0, 0.1107], ["Ga", 0.1667, 0.3333, 0.1107], ["Ga", 0.3333, 0.6667, 0.1107], ["Ga", 0.3333, 0.1667, 0.1107], ["Ga", 0.5, 0.5, 0.1107], ["Ga", 0.6667, 0.8333, 0.1107], ["Ga", 0.5, 0.0, 0.1107], ["Ga", 0.6667, 0.3333, 0.1107], ["Ga", 0.8333, 0.6667, 0.1107], ["Ga", 0.8333, 0.1667, 0.1107], ["N", 0.1667, 0.6667, 0.1244], ["N", 0.3333, 1.0, 0.1244], ["N", 0.1667, 0.1667, 0.1244], ["N", 0.3333, 0.5, 0.1244], ["N", 0.5, 0.8333, 0.1244], ["N", 0.5, 0.3333, 0.1244], ["N", 0.6667, 0.6667, 0.1244], ["N", 0.8333, 1.0, 0.1244], ["N", 0.6667, 0.1667, 0.1244], ["N", 0.8333, 0.5, 0.1244], ["N", 0.0, 0.8333, 0.1244], ["N", 1.0, 0.3333, 0.1244], ["Ga", 0.1667, 0.6667, 0.1661], ["Ga", 0.3333, 1.0, 0.1661], ["Ga", 0.1667, 0.1667, 0.1661], ["Ga", 0.3333, 0.5, 0.1661], ["Ga", 0.5, 0.8333, 0.1661], ["Ga", 0.5, 0.3333, 0.1661], ["Ga", 0.6667, 0.6667, 0.1661], ["Ga", 0.8333, 1.0, 0.1661], ["Ga", 0.6667, 0.1667, 0.1661], ["Ga", 0.8333, 0.5, 0.1661], ["Ga", 0.0, 0.8333, 0.1661], ["Ga", 1.0, 0.3333, 0.1661], ["N", 0.0, 0.5, 0.1798], ["N", 0.1667, 0.8333, 0.1798], ["N", 0.0, 0.0, 0.1798], ["N", 0.1667, 0.3333, 0.1798], ["N", 0.3333, 0.6667, 0.1798], ["N", 0.3333, 0.1667, 0.1798], ["N", 0.5, 0.5, 0.1798], ["N", 0.6667, 0.8333, 0.1798], ["N", 0.5, 0.0, 0.1798], ["N", 0.6667, 0.3333, 0.1798], ["N", 0.8333, 0.6667, 0.1798], ["N", 0.8333, 0.1667, 0.1798], ["Ga", 0.0, 0.5, 0.2215], ["Ga", 0.1667, 0.8333, 0.2215], ["Ga", 0.0, 0.0, 0.2215], ["Ga", 0.1667, 0.3333, 0.2215], ["Ga", 0.3333, 0.6667, 0.2215], ["Ga", 0.3333, 0.1667, 0.2215], ["Ga", 0.5, 0.5, 0.2215], ["Ga", 0.6667, 0.8333, 0.2215], ["Ga", 0.5, 0.0, 0.2215], ["Ga", 0.6667, 0.3333, 0.2215], ["Ga", 0.8333, 0.6667, 0.2215], ["Ga", 0.8333, 0.1667, 0.2215], ["N", 0.1667, 0.6667, 0.2351], ["N", 0.3333, 1.0, 0.2351], ["N", 0.1667, 0.1667, 0.2351], ["N", 0.3333, 0.5, 0.2351], ["N", 0.5, 0.8333, 0.2351], ["N", 0.5, 0.3333, 0.2351], ["N", 0.6667, 0.6667, 0.2351], ["N", 0.8333, 1.0, 0.2351], ["N", 0.6667, 0.1667, 0.2351], ["N", 0.8333, 0.5, 0.2351], ["N", 0.0, 0.8333, 0.2351], ["N", 1.0, 0.3333, 0.2351], ["H", 0.3333, 1.0, 0.2569], ["H", 0.1667, 0.1667, 0.2569], ["H", 0.3333, 0.5, 0.2569], ["H", 0.5, 0.8333, 0.2569], ["H", 0.6667, 0.6667, 0.2569], ["H", 0.6667, 0.1667, 0.2569], ["H", 0.8333, 0.5, 0.2569], ["H", 0.0, 0.8333, 0.2569], ["H", 1.0, 0.3333, 0.2569], ["O", 0.0084, 0.5032, 0.9563], ["Mg", 0.6929, 0.1949, 0.9377], ["Mg", 0.1577, 0.1686, 0.6559], ["O", 0.9856, 0.9771, 0.9584], ["O", 0.4654, 0.1232, 0.6804], ["O", 0.196, 0.8409, 0.9582], ["O", 0.5239, 0.2149, 0.9104], ["O", 0.5007, 0.7065, 0.9155], ["Mg", 0.3779, 0.4885, 0.82], ["O", 0.0111, 0.0257, 0.844], ["O", 0.8613, 0.666, 0.9605], ["Mg", 0.4998, 0.8132, 0.6549], ["Mg", 0.4805, 0.5236, 0.7115], ["O", 0.8189, 0.6679, 0.6388], ["Mg", 0.274, 0.1758, 0.72], ["O", 0.3602, 0.3775, 0.9138], ["O", 0.1102, 0.47, 0.8894], ["Mg", 0.1146, 0.912, 0.7522], ["O", 0.983, 0.1446, 0.9097], ["Mg", 0.9578, 0.2796, 0.8881], ["Mg", 0.1591, 0.3668, 0.7106], ["O", 0.3112, 0.156, 0.6358], ["O", 0.2784, 0.7626, 0.8982], ["Mg", 0.3229, 0.7206, 0.7713], ["O", 0.1554, 0.7435, 0.7674], ["Mg", 0.8176, 0.6672, 0.8862], ["O", 0.3332, 0.6454, 0.9617], ["Mg", 0.4099, 0.819, 0.8407], ["Mg", 0.8321, 0.4934, 0.934], ["Mg", 0.1053, 0.6082, 0.9167], ["O", 0.4985, 0.6798, 0.6846], ["Mg", 0.834, 0.0172, 0.9394], ["Mg", 0.6583, 0.6765, 0.6606], ["O", 0.7984, 0.2369, 0.7552], ["O", 0.0242, 0.1976, 0.7947], ["La", 0.6256, 0.007, 0.7783], ["Mg", 0.9184, 0.9946, 0.7748], ["Mg", 0.9895, 0.3256, 0.9438], ["O", 0.935, 0.4705, 0.7957], ["O", 0.7924, 0.6856, 0.8448], ["Mg", 0.77, 0.6253, 0.7245], ["Mg", 0.6426, 0.8583, 0.8916], ["O", 0.9965, 0.5382, 0.636], ["O", 0.8178, 0.8663, 0.6888], ["O", 0.9893, 0.0117, 0.6383], ["Mg", 0.9642, 0.0273, 0.7145], ["O", 0.8936, 0.4655, 0.6914], ["O", 0.977, 0.2046, 0.6988], ["La", 0.0414, 0.5265, 0.8416], ["O", 0.6663, 0.5332, 0.6879], ["Mg", 0.9789, 0.993, 0.8852], ["O", 0.314, 0.3157, 0.8006], ["La", 0.1957, 0.1522, 0.9313], ["O", 0.1689, 0.3378, 0.6382], ["O", 0.319, 0.0487, 0.7426], ["Mg", 0.9808, 0.3355, 0.7754], ["Mg", 0.9742, 0.8362, 0.8295], ["O", 0.4048, 0.8578, 0.8011], ["O", 0.5671, 0.5933, 0.8046], ["Mg", 0.8141, 0.5077, 0.6581], ["O", 0.7978, 0.9851, 0.7419], ["O", 0.2731, 0.0588, 0.8063], ["O", 0.5624, 0.1987, 0.79], ["Mg", 0.8131, 0.9853, 0.6573], ["O", 0.1496, 0.431, 0.7497], ["Mg", 0.9403, 0.6514, 0.7779], ["O", 0.2137, 0.7924, 0.6891], ["La", 0.3519, 0.5611, 0.8819], ["O", 0.1139, 0.7731, 0.8392], ["O", 0.6828, 0.3238, 0.6391], ["O", 0.4015, 0.3488, 0.7459], ["O", 0.6658, 0.8715, 0.9625], ["O", 0.1007, 0.0977, 0.7475], ["Mg", 0.8006, 0.1414, 0.7202], ["O", 0.3627, 0.176, 0.9628], ["Mg", 0.5067, 0.3683, 0.8863], ["O", 0.3159, 0.357, 0.6913], ["O", 0.6521, 0.0187, 0.6913], ["Mg", 0.2292, 0.868, 0.8041], ["Mg", 0.3898, 0.1924, 0.774], ["Mg", 0.1639, 0.1451, 0.8166], ["La", 0.42, 0.8525, 0.9367], ["Mg", 0.178, 0.6756, 0.6543], ["O", 0.3297, 0.6662, 0.6361], ["O", 0.9653, 0.6567, 0.9074], ["O", 0.4979, 0.4816, 0.9643], ["O", 0.8746, 0.2431, 0.8508], ["O", 0.6818, 0.3386, 0.9611], ["O", 0.139, 0.0552, 0.6901], ["Mg", 0.739, 0.3523, 0.7759], ["Mg", 0.6298, 0.1262, 0.6583], ["O", 0.4819, 0.9718, 0.6365], ["O", 0.8296, 0.1684, 0.9618], ["O", 0.8419, 0.3236, 0.9128], ["O", 0.7633, 0.9503, 0.806], ["O", 0.1251, 0.9584, 0.9004], ["Mg", 0.3297, 0.9999, 0.6508], ["Mg", 0.2043, 0.2955, 0.767], ["Mg", 0.5196, 0.3339, 0.9424], ["O", 0.753, 0.5225, 0.7615], ["O", 0.1661, 0.8367, 0.636], ["O", 0.1718, 0.5145, 0.685], ["La", 0.0048, 0.8338, 0.6728], ["La", 0.6398, 0.1703, 0.8756], ["Mg", 0.3382, 0.4817, 0.9472], ["O", 0.4547, 0.4653, 0.8563], ["O", 0.4779, 0.8301, 0.7448], ["La", 0.495, 0.3328, 0.6648], ["O", 0.5852, 0.3169, 0.8495], ["O", 0.7981, 0.1373, 0.6375], ["O", 0.8058, 0.839, 0.9017], ["La", 0.0717, 0.5984, 0.7204], ["O", 0.9753, 0.7552, 0.7248], ["O", 0.5598, 0.797, 0.8551], ["La", 0.6714, 0.6809, 0.9416], ["Mg", 0.9018, 0.1117, 0.8283], ["Mg", 0.6722, 0.7684, 0.8263], ["O", 0.416, 0.9946, 0.8548], ["Mg", 0.3293, 0.5142, 0.6599], ["La", 0.4113, 0.9509, 0.714], ["Mg", 0.6229, 0.4998, 0.8345], ["O", 0.6177, 0.6549, 0.737], ["Mg", 0.225, 0.8855, 0.876], ["O", 0.4923, 0.5114, 0.6375], ["O", 0.6632, 0.8299, 0.6363], ["La", 0.9703, 0.3422, 0.66], ["Mg", 0.0293, 0.8164, 0.9365], ["Mg", 0.4531, 0.1471, 0.8264], ["Mg", 0.6429, 0.8244, 0.7176], ["O", 0.6715, 0.5111, 0.9098], ["Mg", 0.5707, 0.5224, 0.7673], ["O", 0.158, 0.3283, 0.9604], ["O", 0.6462, 0.0154, 0.9135], ["O", 0.2695, 0.585, 0.8325], ["O", 0.9808, 0.8482, 0.7872]]}, "definitions": "The barrier for holes is the channel's valence edge less the insulator's, and that for electrons is the insulator's conduction edge less the channel's. By our own rule, the glass's valence edge passes over one filled level for every 20 anions, which in oxides usually puts it 0.2 to 0.7 eV under the highest, and with nitrogen can put it further. Its conduction edge passes over up to as many empty levels that are spread over fewer than ten atoms.", "run_times": ["r²SCAN and HSE06 on the channel's crystal (4 atoms): 11 s on 16 vCPUs (Intel Xeon).", "melt, quench and vibrations of the glass with PET-MAD, 6 runs (126 atoms): 1,002 to 2,464 s each on 4 vCPUs (AMD EPYC, Intel Xeon).", "r²SCAN relaxation of the glass in the DFT code, 6 runs (126 atoms): 178 to 383 s each on 16 vCPUs (AMD EPYC, Intel Xeon).", "levels of the glass in the DFT code, once with HSE06 and twice with dielectric-dependent PBE0, 6 runs (126 atoms): 284 to 640 s each on 16 vCPUs (AMD EPYC, Intel Xeon).", "melt and quench of the insulator on the channel with PET-MAD, 10 runs (303 atoms): 754 to 2,238 s each on 16 vCPUs (AMD EPYC, Intel Xeon).", "r²SCAN relaxation of the stack in the DFT code, 10 runs (393 atoms): 368 to 1,108 s each on 16 vCPUs (AMD EPYC, Intel Xeon)."]}